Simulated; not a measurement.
{"formula": "ScCoNiGa", "space_group": "F-43m", "property": "orbital make-up of the electronic states", "method": {"name": "r²SCAN, with Löwdin's projections of the states", "program": "our DFT code", "known_error": "In our tests on 61 crystals, our DFT code and VASP agreed within 0.05 eV on a centre and 1 point on a share nine times in ten, but another choice of orbitals often changes a share by 10 to 60% of itself, and typically moves a centre by 0.1 eV, or by 0.3 for an early metal's d and 0.7 for a metal's p."}, "notes": ["Our DFT code projects the states on free atoms' orbitals, made orthogonal by Löwdin's method, and our own script averages over energy, so counts and shares are approximate.", "A shell's centre is the mean energy of the middle 80% of its filled states, over all its element's atoms, and its marks are the means around their 10% and 90% points. Its count includes its share of the bonds, so a formally empty shell has one too.", "Energies are from the Fermi level, and states are counted down to −12 eV, or −17 for Sc 3d, Ga 4s and Ga 4p. A shell may have gaps between its marks, so its centre is a mean and needn't be a level. Weight in a distant band can pull a mark far out, and the centre too.", "Densities of states are of both spins, and are converged to about 5%, except beside narrow peaks and in dips. Those at the Fermi level are averaged over about 0.1 eV, so beside a steep edge they take in its tail.", "The rest of the states lies in shells that aren't named, such as most elements' outer s, or in no orbital, as between the atoms. Most metals' empty p shells aren't projected on, so their neighbours' counts and shares take in part of that weight.", "The d shell of Sc is wide enough to take in part of the neighbours' states, so its weight in the filled states and at the Fermi level can be too high.", "The remaining notes are on the crystal's structure and ground state.", "r²SCAN puts the magnetic metals Cr, Fe and Co too low in energy beside many of their compounds, so one that has been made can seem unstable, most of all where that element is among its competing phases.", "r²SCAN can give a metal moments that are too large, or that the real one lacks, and can choose the wrong order."], "caution": "The crystal's structure or ground state is in some doubt; see the notes after the results.", "values": {"filled_shells": {"Sc 3d": {"electrons_per_atom": 2.1, "centre_eV": -2.37, "lower_mark_eV": -5.5, "upper_mark_eV": -0.6}, "Co 3d": {"electrons_per_atom": 7.9, "centre_eV": -2.07, "lower_mark_eV": -3.6, "upper_mark_eV": -1.0}, "Ni 3d": {"electrons_per_atom": 8.8, "centre_eV": -2.14, "lower_mark_eV": -3.3, "upper_mark_eV": -1.3}, "Ga 4s": {"electrons_per_atom": 1.2, "centre_eV": -7.31, "lower_mark_eV": -8.7, "upper_mark_eV": -3.3}, "Ga 4p": {"electrons_per_atom": 2.8, "centre_eV": -3.19, "lower_mark_eV": -5.3, "upper_mark_eV": -0.8}}, "states_at_the_fermi_level_per_eV_per_atom": 0.35, "mean_states_per_eV_per_atom_in_ranges_from_the_fermi_level": {"−1.5 to 0 eV": 0.95, "−0.3 to 0 eV": 0.33, "0 to 0.3 eV": 0.37, "0 to 1.5 eV": 0.51}, "shares_at_the_fermi_level_percent": {"Sc 3d": 28, "Ni 3d": 23, "Co 3d": 19, "Ga 4p": 17, "Ga 4s": 2, "the rest": 10}, "states_at_the_fermi_level_per_eV_per_atom_of_its_element": {"Sc 3d": 0.39, "Co 3d": 0.27, "Ni 3d": 0.32, "Ga 4s": 0.021, "Ga 4p": 0.24}}, "structure": {"cell": {"a": 6}, "sites": [["Sc", "4a", 0, 0, 0], ["Co", "4c", 0.25, 0.25, 0.25], ["Ni", "4d", 0.75, 0.75, 0.75], ["Ga", "4b", 0.5, 0.5, 0.5]], "relaxed_in": "r²SCAN", "starting_structure": "a calculated one from the Open Quantum Materials Database"}, "ground_state": {"method": "r²SCAN", "program": "our DFT code", "energy_above_hull_meV_per_atom": 22, "magnetic_order": "antiferromagnetic"}, "notes_on_the_results": {"notes": ["Within 1.5 eV of the Fermi level the density of states, per eV and atom and averaged over about 0.1 eV, is highest (2.07) at −1.40 eV. Within 1.5 eV of the Fermi level it is lowest (0.33) at −0.20 eV.", "The remaining notes are on the crystal's structure and ground state.", "In its magnetic order, a distortion strains the crystal by up to 0.3%, which is averaged out in the structure that is given."]}, "run_times": {"this_property": ["Our DFT code, r²SCAN single point with density of states (8 atoms, 486 k-points, 2,816-point k-mesh for the density of states, spin-polarised): 55 s on 16 vCPUs (AMD EPYC)."]}}